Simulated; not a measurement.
{"formula": "LaRhAuAl2", "space_group": "P4/nmm", "property": "plasma frequency and Fermi velocity", "method": {"name": "r²SCAN", "program": "The DFT code and BoltzTraP2 26.3.1", "known_error": "In our tests on 28 metals, its plasma frequencies missed the measured ones by 13% in the median and were mostly too high, most of all in the magnets Fe and FeSn, at 1.7 and 2.6 times the measured."}, "notes": ["BoltzTraP2 interpolated the bands from 252 irreducible k-points. The sums over the Fermi surface are at 300 K, without spin–orbit coupling. The plasma frequency is Drude's, unscreened. All electrons are taken to have one mean free path λ, which isn't calculated. Correlations that make electrons heavier are left out."], "structure": {"origin_choice": 2, "cell": {"a": 4.38, "c": 10.297}, "sites": [["La", "2c", 0.25, 0.25, 0.239], ["Rh", "2a", 0.75, 0.25, 0], ["Au", "2c", 0.25, 0.25, 0.6374], ["Al", "2b", 0.75, 0.25, 0.5], ["Al", "2c", 0.25, 0.25, 0.8895]], "relaxed_in": "r²SCAN", "starting_structure": "a calculated one from the Open Quantum Materials Database"}, "values": {"plasma_frequency_eV": 3.78, "rms_fermi_velocity_1e5_m_per_s": 4.58, "resistivity_times_mean_free_path_1e-16_ohm_m2": 17.9, "lowest_plasma_frequency_eV": 3.15, "highest_plasma_frequency_eV": 4.05, "resistivity_times_mean_free_path_along_best_axis_1e-16_ohm_m2": 15.2, "resistivity_times_mean_free_path_along_worst_axis_1e-16_ohm_m2": 27.8}, "ground_state": {"method": "r²SCAN", "program": "dft", "energy_above_hull_meV_per_atom": 38, "magnetic_order": "none"}, "notes_on_the_results": {"notes": ["The plasma frequency is 4.05 eV in the ab plane and 3.15 along c, with a root mean square of 3.78. On their own k-mesh, these sums have 0.51 states per eV and atom at the Fermi level.", "The resistivity times λ is 15.2 × 10⁻¹⁶ Ω m² in the ab plane and 27.8 along c, with a harmonic mean of 17.9."]}, "run_times": {"this_property": ["r²SCAN single point with band energies (10 atoms, 256 k-points, bands at 50 k-points): 26 s on 4 vCPUs (Intel Xeon).", "r²SCAN single point with band energies, 4 runs (10 atoms, 256 k-points): from 7 s (bands at 115 k-points) to 15 s (bands at 320 k-points) on 16 vCPUs (AMD EPYC), summing to 41 s.", "BoltzTraP2, band interpolation and Boltzmann transport, 3 runs (10 atoms, 7 bands): from 5 s (115 irreducible k-points) to 7 s (252 irreducible k-points) on 4 vCPUs (AMD EPYC), summing to 18 s.", "Together these used 14 vCPU-minutes."]}}